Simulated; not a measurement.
{"title": "the dangling bond of (*Ge)₃Ge• taking Cl from CH₃Cl, on Ge(111), with one H on each top Ge atom", "sort": "a dangling bond's halogenation", "process": "chemical etching, by neutral molecules or atoms in a vacuum, with no ions, light or solvent", "equation": "(*Ge)₃Ge• + CH₃Cl(g) → (*Ge)₃GeCl + CH₃(g)", "notation": "A star marks an atom that is bound to the rest of the solid, a dot a dangling bond, and (g) one molecule or atom in the gas.", "surface": "Ge(111), with one H on each top Ge atom. On the reacting Ge atom, H was taken off, which leaves a dangling bond.", "molecules": ["CH₃Cl, chloromethane"], "series": [{"series": "A dangling bond takes a halogen from a molecule (the surface: Ge(111), with one H on each top Ge atom; the site: 1; the atom's end groups: none; the atom's bonds to the solid: 3)", "what_changes": "the etchant", "here": "CH₃Cl"}, {"series": "A dangling bond takes a halogen from a molecule (the etchant: CH₃Cl; the atom's end groups: none; the atom's bonds to the solid: 3)", "what_changes": "the surface and its site", "here": "Ge(111), with one H on each top Ge atom; site 1; (*Ge)₃Ge"}], "method": {"slab": "The slab was cut from the bulk crystal, with 3 bilayers and an H-capped back. The lowest bilayer and its H are held. For this record DFT relaxed all but the 27 held atoms of the slab's 71 (Ge₅₄H₁₇), in a periodic cell of 12.00 by 12.00 Å at 120° (1.25 nm²) that is 27.5 Å high. The cell's sides and the held atoms' places were set beforehand, with our DFT code, another plane-wave PAW code.", "dft": "Plane-wave PAW DFT in VASP 6.6.1, with a cutoff of 500 eV, a 2×2 mesh of k-points shifted from Γ by 0.5 and 0.5 of a step, Gaussian smearing of 0.01 eV and a dipole correction. Each gas is one molecule in a box, at the same cutoff. The PAW datasets are VASP's C_GW_new, Cl_h, Ge_GW, Ge_d and H_GW, whose projectors are applied in real space on slabs. Of an element's two, the one with the d shell as valence is for its atoms in the bonds that the search named, those that leave, those bound to N, O or F before the step, and a gas's. Structures were converged on r²SCAN+rVV10's own forces, to 0.045 eV/Å unless a doubt says otherwise, by our optimiser, in which a learned potential only chooses the next point. Each energy is then a single point from a fresh start, with its total moment held at a whole number. Where a closed shell on a slab had orbitals that polarise easily, or a narrow gap, a start with opposed moments was tried too, and a triplet if that won, if the gap was narrow or, in r²SCAN+rVV10, if one atom had filled and empty levels close together. A molecule with a small gap was tried at other total moments. Other methods began from r²SCAN+rVV10's moments, and on a slab kept an open shell's total. The lowest state is given, and that search can miss a lower one. The values in HSE06-D3(BJ), rev-vdW-DF2 and RPBE are such single points on r²SCAN+rVV10's structures, and not those methods' own minima or saddles. RPBE has no dispersion term, so can put a state that dispersion binds, as it does a large adsorbed molecule, far too high. Short launches in RPBE start each run, seed its spins, and print the charges of r²SCAN+rVV10's orbitals, which they then hold still. Their energies and forces, of which VASP can warn, aren't used. HSE06's exact exchange is on VASP's coarser grid (PRECFOCK = Fast), which by an estimate puts about 1% of such cases off by 0.02 to 0.05 eV, or over 10% of a small value.", "search": "Paths were searched with the potential PET-MAD (PET-MAD-S 1.6, learned from r²SCAN without spin), with D3(BJ) added. From 1 choice of reacting atoms it relaxed 112 poses with the bonds half made, tried to climb from 16 of them to saddles, and drove the bonds from 10 other starts, and found 14 paths, repeats included. One of the lowest paths was then tried in DFT. Each saddle has a negative curvature in DFT, and was followed down on both sides. A lower path, or another reaction altogether, may exist. Any barrier between the gas and the path's start wasn't searched for in DFT. Beside those counts, a second search from 40 new starts, with another learned potential, offered DFT one further path. The path that is given came from it. The lowest product was also sought by a second search, from new starts.", "clusters": "A value “on a cluster” is the slab's in HSE06-D3(BJ), plus the named method's less HSE06-D3(BJ)'s on CH12ClGe4, which is cut from each structure around the reacting atoms, with H on its 9 cut bonds. A gas is its own cluster. Those runs are PySCF's, all-electron and scalar-relativistic (X2C), with density fitting and no counterpoise correction. The functionals are in x2c-TZVPPall with added diffuse functions, and the VV10 and rVV10 terms are evaluated on densities that were converged without them. CCSD(T) is on restricted Hartree–Fock orbitals in x2c-TZVPPall, with a frozen core, and without the empty natural orbitals that MP2 and HSE06 hardly fill. MP2 adds those orbitals and the step to x2c-QZVPPall with diffuse functions, without extrapolating. Whatever the cluster leaves out, such as most of a molecule's binding by dispersion, stays the hybrid's. As a test of the cut, the change from r²SCAN+rVV10 to HSE06-D3(BJ) in the barrier differs by 0.02 eV between cluster and slab, or 4% of that value. In six steps of deposition, ωB97M-V's values on a cluster lay a mean 0.07 eV (6%) from its values on the whole slab in our DFT code, mostly binding more, and 0.19 eV (25%) for one adsorption.", "zero_point_terms": "They are harmonic, from the vibrations of 9 atoms at and around the reacting bonds, with all the others held. DFT's are from central differences of 0.03 Å, which soften the turning of an X–H, so that a free H₂'s or HF's reads up to about 200i cm⁻¹. "}, "known_errors": ["For five abstractions of H from silanes and germane by H or Br atoms in the gas, whose measured activation energies are 0.03 to 0.22 eV, r²SCAN+rVV10 and HSE06-D3(BJ) gave no barrier, and CCSD(T) on r²SCAN+rVV10's paths was 67% too low, so all missed our mark. These checks, and any counts of repeated searches, are from calculations in our DFT code, another code. The quickest 26 of 28 steps that were searched afresh in both codes had the same sort of outcome, though in one a search found only a part of the path. Their r²SCAN+rVV10 barriers and other energies differed by a mean 0.018 eV (under 2%), and by at most 0.05 eV but for two reaction energies (0.13 and 0.28 eV), whose searches probably found different products. The other 2 weren't compared.", "In a random 44 steps with a whole barrier, a harder search from another seed moved that by a mean 0.04 eV (3%), and lowered no highest saddle by over 0.05 eV, but in two it found only a barrier 0.3 or 0.5 eV (5 or 48%) higher. Of eight with a partial or stray path, it lowered one by 1.05 eV (75% of those barriers' mean). Of 11 with no barrier, it gave a saddle in one. ", "Energies are electronic ones, extrapolated to no smearing, with no zero-point, thermal or entropy terms and no spin–orbit coupling. They hold for this slab and coverage, and the slab's size wasn't varied for this case."], "doubts": ["Semilocal DFT spreads an unpaired electron too widely, which usually lowers a radical's barriers, and can remove them."], "reacting_bonds": {"mechanism_searched": "The reacting Ge atom takes Cl from the molecule, whose rest leaves as a radical. Its taking H instead wasn't searched, and may be easier.", "site_and_mechanism": "directly", "bonds_to_form": ["Ge46–Cl76"], "bonds_to_break": ["Cl76–C72"]}, "outcome": "One saddle was found on the path.", "values": [{"quantity": "barrier", "definition": "The energy of the saddle less that of the adsorbed complex. The path itself starts 0.04 eV above the latter, and no barrier between those two was calculated.", "eV": {"r²SCAN+rVV10": 0.42, "CCSD(T) on a cluster": 0.73, "HSE06-D3(BJ)": 0.61, "rev-vdW-DF2": 0.43, "RPBE": 0.37, "ωB97M-V on a cluster": 0.81}, "agreement": "The slab's 3 methods with dispersion span 0.19 eV, or 45% of r²SCAN+rVV10's value.", "zero_point_term_to_add_eV": {"r²SCAN+rVV10": -0.09}}, {"quantity": "saddle's energy from the gas", "definition": "The energy of the saddle less that of the reactants apart. It's negative where the saddle lies below the gas's level.", "eV": {"r²SCAN+rVV10": 0.18, "CCSD(T) on a cluster": 0.48, "HSE06-D3(BJ)": 0.32, "rev-vdW-DF2": 0.18, "RPBE": 0.5, "ωB97M-V on a cluster": 0.55}, "agreement": "The slab's 3 methods with dispersion agree on the sign, and span 0.14 eV, or 78% of r²SCAN+rVV10's value. RPBE, without dispersion, has the same sign as r²SCAN+rVV10.", "zero_point_term_to_add_eV": {"r²SCAN+rVV10": -0.07}}, {"quantity": "reverse barrier", "definition": "The energy of the saddle less that of the path's end.", "eV": {"r²SCAN+rVV10": 0.42, "CCSD(T) on a cluster": 0.64, "HSE06-D3(BJ)": 0.45, "rev-vdW-DF2": 0.17, "RPBE": 0.31, "ωB97M-V on a cluster": 0.65}, "agreement": "The slab's 3 methods with dispersion span 0.28 eV, or 67% of r²SCAN+rVV10's value.", "zero_point_term_to_add_eV": {"r²SCAN+rVV10": 0.09}}, {"quantity": "largest rise", "definition": "Each method's own largest rise from one state to a later one, between the reactants and the products, among the states that it calculated. In r²SCAN+rVV10 it's from the adsorbed complex to the saddle.", "eV": {"r²SCAN+rVV10": 0.42, "CCSD(T) on a cluster": 0.73, "HSE06-D3(BJ)": 0.61, "rev-vdW-DF2": 0.43, "RPBE": 0.5, "ωB97M-V on a cluster": 0.81}, "agreement": "The slab's 3 methods with dispersion span 0.19 eV, or 45% of r²SCAN+rVV10's value.", "zero_point_term_to_add_eV": {"r²SCAN+rVV10": -0.09}}, {"quantity": "adsorption energy", "definition": "The energy of the adsorbed complex less that of the reactants apart. It's negative where the gas binds, before it reacts. Only places near the reacting sites were searched.", "eV": {"r²SCAN+rVV10": -0.24, "CCSD(T) on a cluster": -0.25, "HSE06-D3(BJ)": -0.29, "rev-vdW-DF2": -0.25, "RPBE": 0.13, "ωB97M-V on a cluster": -0.26}, "agreement": "The slab's 3 methods with dispersion agree on the sign, and span 0.05 eV, or 21% of r²SCAN+rVV10's value. RPBE, without dispersion, has the opposite sign to r²SCAN+rVV10.", "zero_point_term_to_add_eV": {"r²SCAN+rVV10": 0.02}}, {"quantity": "reaction energy", "definition": "The energy of the products apart less that of the reactants apart. It's negative where the step releases energy. The surface after was relaxed from this path's end, and may not be in its lowest form.", "eV": {"r²SCAN+rVV10": -0.19, "CCSD(T) on a cluster": -0.13, "HSE06-D3(BJ)": -0.08, "rev-vdW-DF2": 0.07, "RPBE": 0.19, "ωB97M-V on a cluster": -0.07}, "agreement": "The slab's 3 methods with dispersion disagree on the sign, and span 0.26 eV, or 137% of r²SCAN+rVV10's value. RPBE, without dispersion, has the opposite sign to r²SCAN+rVV10.", "zero_point_term_to_add_eV": {"r²SCAN+rVV10": -0.18}}, {"quantity": "reaction energy before anything leaves", "definition": "The energy of the path's end less that of the reactants apart.", "eV": {"r²SCAN+rVV10": -0.24, "CCSD(T) on a cluster": -0.16, "HSE06-D3(BJ)": -0.13, "rev-vdW-DF2": 0.01, "RPBE": 0.19, "ωB97M-V on a cluster": -0.1}, "agreement": "The slab's 3 methods with dispersion lie on both sides of zero, and span 0.25 eV, or 104% of r²SCAN+rVV10's value. RPBE, without dispersion, has the opposite sign to r²SCAN+rVV10.", "zero_point_term_to_add_eV": {"r²SCAN+rVV10": -0.16}}, {"quantity": "desorption energy of what leaves", "definition": "The energy of the products apart less that of the path's end. It includes the surface's relaxation afterwards, and no barrier to it was searched for.", "eV": {"r²SCAN+rVV10": 0.04, "CCSD(T) on a cluster": 0.04, "HSE06-D3(BJ)": 0.04, "rev-vdW-DF2": 0.06, "RPBE": 0.0, "ωB97M-V on a cluster": 0.04}, "agreement": "The slab's 3 methods with dispersion agree on the sign, and span 0.02 eV.", "zero_point_term_to_add_eV": {"r²SCAN+rVV10": -0.02}}], "rate_constants": {"about": "log₁₀ of rates in s⁻¹ over one saddle at one site, by harmonic transition-state theory. Each takes its method's energies, and r²SCAN+rVV10's quantum vibrations of the atoms that the zero-point terms cover, with those under 50 cm⁻¹ raised to that. The spread is that of the methods with dispersion. It isn't the whole error, since tunnelling, other paths, anharmonic motion and the other atoms' entropy are left out. None is given where a barrier is too low for the theory, or from a molecule that the method binds by under 3kT. They haven't been checked against measurements, and aren't rates of growth or etching.", "tables": [{"of": "From the gas over the saddle. It's for a free site and an ideal gas at 1 Torr, and holds while adsorbed molecules mostly desorb again. None is given where they would mostly fill the site.", "rates": [{"celsius": 25, "log10_per_second": {"r²SCAN+rVV10": 0.6, "CCSD(T) on a cluster": -4.5, "HSE06-D3(BJ)": -1.8, "rev-vdW-DF2": 0.7, "RPBE": -4.9, "ωB97M-V on a cluster": -5.6}, "spread_in_decades": 6.3}, {"celsius": 250, "log10_per_second": {"r²SCAN+rVV10": 1.9, "CCSD(T) on a cluster": -0.9, "HSE06-D3(BJ)": 0.6, "rev-vdW-DF2": 2.0, "RPBE": -1.2, "ωB97M-V on a cluster": -1.6}, "spread_in_decades": 3.6}, {"celsius": 600, "log10_per_second": {"r²SCAN+rVV10": 2.9, "CCSD(T) on a cluster": 1.2, "HSE06-D3(BJ)": 2.1, "rev-vdW-DF2": 3.0, "RPBE": 1.1, "ωB97M-V on a cluster": 0.8}, "spread_in_decades": 2.2}]}, {"of": "From the adsorbed complex over the saddle. The molecule can desorb instead, so this doesn't rank gases by how readily they react.", "rates": [{"celsius": 25, "log10_per_second": {"r²SCAN+rVV10": 6.7, "CCSD(T) on a cluster": 1.4, "HSE06-D3(BJ)": 3.5, "rev-vdW-DF2": 6.6, "RPBE": null, "ωB97M-V on a cluster": 0.1}, "spread_in_decades": 6.6}, {"celsius": 250, "log10_per_second": {"r²SCAN+rVV10": 9.3, "CCSD(T) on a cluster": 6.3, "HSE06-D3(BJ)": 7.5, "rev-vdW-DF2": 9.3, "RPBE": null, "ωB97M-V on a cluster": 5.6}, "spread_in_decades": 3.7}, {"celsius": 600, "log10_per_second": {"r²SCAN+rVV10": null, "CCSD(T) on a cluster": 9.0, "HSE06-D3(BJ)": 9.7, "rev-vdW-DF2": 10.8, "RPBE": null, "ωB97M-V on a cluster": 8.5}}]}]}, "notes": ["A separate search over sites and conformers found no product of this equation alone that lies more than 0.05 eV below this path's."], "states": {"about": "All of these are r²SCAN+rVV10's, unless a key names another method. An atom's number is its place in the cell, and a bonded neighbour is any atom within about 1.3 times the sum of the covalent radii, which at a saddle can be a mere contact. Energies count from the surface before the step, with any arriving gas far away. An imaginary wavenumber is from DFT's curvature along a direction that the optimiser's model gave, so its size is roughly a lower limit. Stiff vibrations are the harmonic ones above 1300 cm⁻¹, of the atoms around the reacting bonds alone. An atom's moment is that within its Voronoi cell. A slab's gap and edges are those of the whole thin slab at its k-points, surface states and underside included, so they aren't the material's own. Those points omit Γ, so they can overstate even the slab's gap, and serve only to compare states. Where a molecule has no bound empty level, its LUMO is a state of its box. The dipole is the whole cell's, and is positive where its positive end is on top. Bader's charges are left out where their basins were doubtful, and on a slab with covalent bonds between like atoms, where their signs can mislead. Hirshfeld's are on another scale, and are usually several times smaller. ", "in_order": [{"state": "the surface before the step", "is": "a minimum", "bonded_neighbours_Å": {"Ge46": "Ge39 2.44, Ge40 2.44, Ge37 2.44"}, "hirshfeld_charges_e": {"Ge46": 0.01}, "moments_muB": {"cell": 1.0, "Ge46": 0.6}, "gap_eV": {"r²SCAN+rVV10": 0.54, "HSE06-D3(BJ)": 0.88}, "band_edges_from_the_vacuum_eV": {"r²SCAN+rVV10": {"highest_filled": -4.71, "lowest_empty": -4.17}, "HSE06-D3(BJ)": {"highest_filled": -4.88, "lowest_empty": -4.0}}, "dipole_e_Å": -0.03}, {"state": "the arriving gas", "is": "a molecule of CH₃Cl", "lengths_Å": {"Cl76–C72": 1.78}, "stiff_vibrations_per_cm": [1367, 1470, 1471, 3061, 3165, 3166], "bonded_neighbours_Å": {"C72": "H73 1.09, H74 1.09, H75 1.09, Cl76 1.78", "Cl76": "C72 1.78"}, "hirshfeld_charges_e": {"C72": -0.07, "Cl76": -0.09}, "homo_lumo_gap_eV": {"r²SCAN+rVV10": 7.01, "HSE06-D3(BJ)": 7.53}}, {"state": "the adsorbed complex", "is": "a minimum off the path, the lowest that was found with the gas whole, which may lie at another site", "energy_eV": -0.24, "lengths_Å": {"Cl76–C72": 1.78, "Cl76–Ge46": 3.66, "Cl76–H65": 2.94}, "stiff_vibrations_per_cm": [1360, 1459, 1463, 3050, 3148, 3164], "bonded_neighbours_Å": {"Ge46": "Ge39 2.43, Ge40 2.44, Ge37 2.44", "H65": "Ge48 1.55", "C72": "H74 1.09, H73 1.09, H75 1.09, Cl76 1.78", "Cl76": "C72 1.78"}, "hirshfeld_charges_e": {"Ge46": 0.02, "H65": -0.07, "C72": -0.07, "Cl76": -0.03}, "moments_muB": {"cell": 1.0, "Ge46": 0.55}, "gap_eV": {"r²SCAN+rVV10": 0.6, "HSE06-D3(BJ)": 0.94}, "dipole_e_Å": 0.08}, {"state": "the path's start", "is": "a minimum", "energy_eV": -0.2, "lengths_Å": {"Ge46–Cl76": 3.84, "Cl76–C72": 1.78}}, {"state": "the saddle", "is": "a saddle", "energy_eV": 0.18, "lengths_Å": {"Ge46–Cl76": 2.44, "Cl76–C72": 2.13}, "angles_deg": {"C72–Cl76–Ge46": 177}, "imaginary_wavenumber_per_cm": 345, "stiff_vibrations_per_cm": [1416, 1419, 3089, 3246, 3249], "bonded_neighbours_Å": {"Ge46": "Ge39 2.43, Ge40 2.44, Ge37 2.44, Cl76 2.44", "C72": "H74 1.08, H75 1.08, H73 1.08, Cl76 2.13", "Cl76": "C72 2.13, Ge46 2.44"}, "hirshfeld_charges_e": {"Ge46": 0.06, "C72": -0.09, "Cl76": -0.09}, "moments_muB": {"cell": 1.0, "C72": 0.37, "Ge46": 0.29}, "gap_eV": {"r²SCAN+rVV10": 0.99, "HSE06-D3(BJ)": 1.32}, "dipole_e_Å": 0.16}, {"state": "the path's end", "is": "a minimum", "energy_eV": -0.24, "lengths_Å": {"Ge46–Cl76": 2.2, "Cl76–C72": 3.42}, "stiff_vibrations_per_cm": [1390, 1391, 3102, 3285, 3289], "bonded_neighbours_Å": {"Ge46": "Cl76 2.20, Ge39 2.44, Ge40 2.44, Ge37 2.44", "C72": "H74 1.08, H73 1.08, H75 1.08", "Cl76": "Ge46 2.20"}, "hirshfeld_charges_e": {"Ge46": 0.1, "C72": -0.12, "Cl76": -0.15}, "moments_muB": {"cell": 1.0, "C72": 0.73}, "gap_eV": {"r²SCAN+rVV10": 1.49, "HSE06-D3(BJ)": 1.82}, "dipole_e_Å": -0.21}, {"state": "the surface after the step", "is": "a minimum", "lengths_Å": {"Ge46–Cl76": 2.2}, "bonded_neighbours_Å": {"Ge46": "Cl76 2.20, Ge39 2.44, Ge40 2.44, Ge37 2.44", "Cl76": "Ge46 2.20"}, "hirshfeld_charges_e": {"Ge46": 0.1, "Cl76": -0.16}, "gap_eV": {"r²SCAN+rVV10": 1.49, "HSE06-D3(BJ)": 1.82}, "band_edges_from_the_vacuum_eV": {"r²SCAN+rVV10": {"highest_filled": -4.99, "lowest_empty": -3.5}, "HSE06-D3(BJ)": {"highest_filled": -5.18, "lowest_empty": -3.36}}, "dipole_e_Å": -0.21}, {"state": "the leaving gas", "is": "a molecule of CH₃", "stiff_vibrations_per_cm": [1394, 1396, 3105, 3289, 3291], "bonded_neighbours_Å": {"C72": "H75 1.08, H74 1.08, H73 1.08"}, "hirshfeld_charges_e": {"C72": -0.12}, "moments_muB": {"molecule": 1.0, "C72": 0.74}, "homo_lumo_gap_eV": {"r²SCAN+rVV10": 3.83, "HSE06-D3(BJ)": 4.4}}]}, "structures": {"about": "Positions in Å of the reacting groups and the atoms that hold them, with the vacuum along +z. The minima and saddles are r²SCAN+rVV10's. The slab is periodic in its plane, so two bonded atoms may be printed a cell apart.", "the path's start": "Ge37 2.01 8.08 14.07; Ge39 4.00 4.62 14.11; Ge40 6.00 8.08 14.07; Ge46 4.00 6.93 14.89; C72 4.05 3.21 18.71; H73 4.93 2.74 18.28; H74 4.09 3.20 19.79; H75 3.15 2.71 18.35; Cl76 4.00 4.90 18.15", "the saddle": "Ge37 2.00 8.08 14.06; Ge39 4.00 4.61 14.05; Ge40 6.01 8.08 14.06; Ge46 4.01 6.92 14.82; C72 4.19 6.46 19.36; H73 5.17 6.01 19.48; H74 4.09 7.48 19.72; H75 3.35 5.81 19.54; Cl76 4.09 6.73 17.25", "the path's end": "Ge37 1.98 8.09 14.06; Ge39 4.00 4.59 14.05; Ge40 6.03 8.09 14.05; Ge46 4.01 6.92 14.76; C72 4.80 6.21 20.22; H73 5.79 5.80 20.11; H74 4.66 7.27 20.33; H75 3.94 5.56 20.17; Cl76 4.03 6.90 16.96"}, "run_times": ["search for the step's paths with the learned potential PET-MAD and D3(BJ) (76 atoms): 1,080 s on 16 vCPUs (Intel Xeon).", "starts for a second search with the learned potential PET-MAD and D3(BJ) (76 atoms): 323 s on 8 vCPUs (AMD EPYC).", "searches for saddles and their ends with a learned potential, and not DFT (76 atoms): 51 s on one shared H100.", "single points on a second search's paths with the learned potential PET-MAD and D3(BJ) (76 atoms): 49 s on 4 vCPUs (AMD EPYC).", "search for the lowest product with the learned potential PET-MAD and D3(BJ) (76 atoms): 82 s on 16 vCPUs (AMD EPYC).", "first guesses at the step's saddles with the learned potential PET-MAD and D3(BJ) (76 atoms): 226 s on 16 vCPUs (AMD EPYC).", "relaxations with a learned potential, and not DFT (72 atoms): 7 s on one shared H100.", "checks of the proposed structures with the learned potential PET-MAD and D3(BJ) (76 atoms): 30 s on 8 vCPUs (Intel Xeon).", "single points of a molecule or a capped cluster in HSE06-D3(BJ), ωB97M-V, r²SCAN+rVV10, in a triple-zeta basis, in PySCF, 7 runs (4 to 18 atoms): 18 to 407 s each on 8 vCPUs (AMD EPYC, Intel Xeon).", "CCSD(T) of a molecule or a capped cluster in a triple-zeta basis, with MP2 in a quadruple-zeta one, in PySCF, 2 runs (13 to 14 atoms): 372 to 1,848 s each on 16 vCPUs (AMD EPYC).", "CCSD(T) of a molecule or a capped cluster in a triple-zeta basis, with MP2 in a quadruple-zeta one, in PySCF, 2 runs (4 to 5 atoms): 11 to 16 s each on 8 vCPUs (Intel Xeon).", "CCSD(T) of a molecule or a capped cluster in a triple-zeta basis, with MP2 in a quadruple-zeta one, in PySCF, 3 runs (18 atoms): 4,249 to 5,726 s each on 32 vCPUs (AMD EPYC, Intel Xeon)."]}